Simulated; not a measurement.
{"series": "Cu(CH3CH(CH2)CH3)* (CH3CH(CH2)CH3 is isobutyl, C4H9), on the clean faces of conductors", "what_changes": "the face", "about": "These values are gathered from the members' own records, and the series may have further members that aren't given here. A pair of members is compared in the methods that have both. The methods disagree on it if two put it in opposite orders, each by more than any stated margin, and it's otherwise too close to tell if one is within that margin. Signs are counted likewise. A percentage is null where the mean size is within the margin. Agreement between methods doesn't show that they're right.", "quantities": [{"quantity": "the energy of Cu(solid) + 4 CH4(g) → Cu(CH3CH(CH2)CH3)* + 3.5 H2(g), in eV", "methods_and_checks": ["Plane-wave PAW DFT. rev-vdW-DF2 made the structures and vibrations, from starts that learned potentials proposed, and r²SCAN+rVV10, optB88-vdW and RPBE are single points on those structures. optB88-vdW is close kin to rev-vdW-DF2, so their agreement shows little, and RPBE has no dispersion, so it binds large fragments too weakly. A star marks what is adsorbed. Each fragment is alone in its cell on a clean face, where a film that grows is crowded and rough. Energies are electronic, with no zero-point energy unless they say so. Against 9 binding energies of H, O and small molecules on Ru, Rh and Ir, derived from measurements, the mean absolute error was 0.33 eV (29% of the mean size) in rev-vdW-DF2, 0.49 (43%) in r²SCAN+rVV10, 0.33 (29%) in optB88-vdW and 0.29 (25%) in RPBE. In rev-vdW-DF2, all of them were too strong. RPBE's error is mostly that of NH₃ and two alkanes, which it binds too weakly or not at all. In rev-vdW-DF2, 7 differences between them of over 0.2 eV (0.61 on average) were 25% off, and 100% had the right sign. So rev-vdW-DF2 missed our pass mark (0.2 eV and 25%, with differences under 50% off and 85% right in sign). Trends between faces are barely tested. No measured case had a halogen, a precursor or a large ligand, or was on Mo or a compound. In all 26 whole reactions that were checked against tabulated enthalpies (of metal halides, carbonyls and RuO₄), all four methods put the way from the gaseous precursor to the film too far uphill, by a mean 1.6 to 1.9 eV a molecule (47% to 57% of the mean size). Their spread doesn't show this error, and how it's shared among the steps is unknown."], "members": [{"member": "η₂-CuAl(001)", "rev-vdW-DF2": 2.22, "r²SCAN+rVV10": 2.56, "optB88-vdW": 2.14, "RPBE": 3.3}, {"member": "θ-CuAl₂(001)", "rev-vdW-DF2": 2.43, "r²SCAN+rVV10": 2.83, "optB88-vdW": 2.37, "RPBE": 3.3}, {"member": "θ-CuAl₂(101)", "rev-vdW-DF2": 2.28, "r²SCAN+rVV10": 2.4, "optB88-vdW": 2.25, "RPBE": 3.38}], "agreement": {"margin": 0.05, "all methods but RPBE": {"on_each_member's_sign": {"agree": 3, "disagree": 0}, "on_each_pair's_order": {"agree": 2, "disagree": 1}}, "all methods": {"on_each_member's_sign": {"agree": 3, "disagree": 0}, "on_each_pair's_order": {"agree": 0, "disagree": 2, "too_close_to_tell": 1}}, "r²SCAN+rVV10 against rev-vdW-DF2": {"on_each_member's_sign": {"agree": 3, "disagree": 0}, "on_each_pair's_order": {"agree": 2, "disagree": 1}, "mean_difference": 0.287, "mean_absolute_difference_as_percent_of_the_mean_size": 12.4, "mean_absolute_difference_in_changes_between_members_as_percent_of_their_mean_size": 133.3}, "optB88-vdW against rev-vdW-DF2": {"on_each_member's_sign": {"agree": 3, "disagree": 0}, "on_each_pair's_order": {"agree": 3, "disagree": 0}, "mean_difference": -0.0567, "mean_absolute_difference_as_percent_of_the_mean_size": 2.5, "mean_absolute_difference_in_changes_between_members_as_percent_of_their_mean_size": 23.8}, "RPBE against rev-vdW-DF2": {"on_each_member's_sign": {"agree": 3, "disagree": 0}, "on_each_pair's_order": {"agree": 1, "disagree": 1, "too_close_to_tell": 1}, "mean_difference": 1.02, "mean_absolute_difference_as_percent_of_the_mean_size": 44.0, "mean_absolute_difference_in_changes_between_members_as_percent_of_their_mean_size": 109.5}}}]}